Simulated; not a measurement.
{"formula": "Sc2Co2Cu", "space_group": "P4/mbm", "property": "magnetocrystalline anisotropy and orbital moments", "method": {"name": "r²SCAN with spin–orbit coupling, in the projected form, by second variation, summed by tetrahedra, without the spins' canting", "program": "dft", "known_error": "On 20 ferromagnetic metals in our tests, given their measured structures and orders, it had the measured easy direction for 16 and the anisotropy constant within a factor of two for 10, but another order can reverse its sign. r²SCAN has no unique form for spins that can tilt. On 60 random magnets with small cells, in the DFT code but with smearing, older PAW data and coarser k-meshes, the spin–orbit part in its multicollinear form, which we trust less, differed from the projected form's by a median of 21%, and had the other sign for 6."}, "notes": ["The anisotropy is for 0 K, and includes the dipolar energy. We haven't tested the orbital moments against measurements.", "The remaining notes are on the crystal's structure and ground state.", "r²SCAN puts the magnetic metals Cr, Fe and Co too low in energy beside many of their compounds, so one that has been made can seem unstable, most of all where that element is among its competing phases.", "r²SCAN can give a metal moments that are too large, or that the real one lacks, and can choose the wrong order."], "structure": {"cell": {"a": 6.614, "c": 3.531}, "sites": [["Sc", "4g", 0.1756, 0.6756, 0], ["Co", "4h", 0.3743, 0.8743, 0.5], ["Cu", "2b", 0, 0, 0.5]], "relaxed_in": "r²SCAN", "starting_structure": "a calculated one from the Alexandria database"}, "values": {"anisotropy_constant_MJ_per_m3": -0.73, "anisotropy_energy_meV_per_magnetic_atom": -0.18, "easy_plane_at_right_angles_to": "c", "direction_is_clear_of_the_k_point_error": true, "field_that_turns_it_out_of_the_plane_T": 8.2, "spin_magnetisation_T": 0.22, "orbital_moments_μB": {"spins along c": {"Sc": -0.004, "Co": 0.052}, "spins along a": {"Sc": -0.004, "Co": 0.058}}}, "ground_state": {"method": "r²SCAN", "program": "dft", "energy_above_hull_meV_per_atom": 174, "magnetic_order": "ferromagnetic"}, "notes_on_the_results": {"notes": ["Spin–orbit coupling is added to the collinear state by second variation. In r²SCAN the spin moments within atomic spheres are Sc −0.21, Co 1.26 μB.", "The spins lie in the plane at right angles to c. Along c they cost 0.176 meV per magnetic atom more, so K = −0.73 MJ/m³, to within about 0.01 from the k-points and how they are summed.", "In meV per magnetic atom, the energy along a less that along c is made of −0.175 from spin–orbit coupling in second variation with smearing, +0.007 from removing the smearing and −0.008 from the dipolar fields between the atoms (without a sample's shape). Half the change in each element's spin–orbit energy is Sc −0.007, Co −0.154, Cu −0.011. That splits what two elements cause together equally between them, and would add up to the first part if second order were exact.", "Orbital moments are means over a site's atoms, projected on orthogonalised (Löwdin) atomic orbitals, in second variation, and positive where parallel to the atom's spin.", "As a magnet it has no easy axis, and so no magnetic hardness.", "The dipolar part is summed over the spin density of the run without spin–orbit coupling. It leaves out each atom's field on itself, taking an atom to be all the points that lie nearest to it. With touching spheres as the atoms, it would be −0.010 meV per magnetic atom, in place of −0.008.", "In its projected form, r²SCAN sees the spin density only along the direction that is being tested, so a tilt of the spins away from that direction has no exchange field. Symmetry lets the spins cant when they lie along some of these directions. The projected form leaves out the energy of that canting, which can exceed the whole anisotropy, and reverse its sign.", "The finest k-mesh has 2,048 points. The directions' energies are summed on it by tetrahedra, which have no smearing but converge more slowly with the k-mesh. The density, the spin and orbital moments and the elements' shares have a Gaussian smearing of 0.1 eV. The PAW data and the cutoff, of 561 eV, are the defaults of the DFT code."]}, "run_times": {"this_property": ["r²SCAN single point (10 atoms, 256 k-points, spin-polarised): 38 s on 4 vCPUs (Intel Xeon).", "NumPy and SciPy, dipolar sum over the spin density: 8 s on 4 vCPUs (Intel Xeon).", "r²SCAN single point with force-theorem magnetic anisotropy, continued from the converged state (10 atoms, 256 k-points, 2,048-point k-mesh for the non-self-consistent bands, spin-polarised): 5.5 min on 4 vCPUs (Intel Xeon).", "Together these used 25 vCPU-minutes."]}}